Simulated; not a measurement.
{"formula": "Mn3As", "space_group": "Cmcm", "property": "vacancy", "of": {"defect": "As vacancy", "charge": 0}, "method": {"name": "r²SCAN supercell, relaxed in a fixed cell", "program": "dft", "known_error": "In 25 pure metals the vacancy's energy was 0.3 eV from the measured one on average and up to 1.1 eV off; no alloy or metallic compound was checked, and of magnetic compounds only two oxides, whose O vacancies were 0.3 and 0.9 eV too high."}, "notes": ["It is in an antiferromagnetic supercell of 72 atoms that repeats every 10.1 Å.", "In the compound the chemical potential of As is at most its element's, and wherever it is lower, the vacancy costs less by as much.", "The remaining notes are on the crystal's structure and ground state.", "r²SCAN can give a metal moments that are too large, or that the real one lacks, and can choose the wrong order.", "r²SCAN's large moments on Mn made several metals' volumes over 5% too large in our tests."], "values": {"formation_energy_with_its_atom_put_in_its_element_eV": 3.16, "the_same_with_no_atom_moved_eV": 3.25, "element_as": "black As (space group Cmce, not its usual form)", "change_of_net_moment_muB": 2.2}, "structure": {"cell": {"a": 3.846, "b": 16.517, "c": 3.85}, "sites": [["Mn", "4c", 0, 0.0562, 0.25], ["Mn", "4c", 0, 0.4448, 0.25], ["Mn", "4c", 0, 0.8148, 0.25], ["As", "4c", 0, 0.6613, 0.25]], "relaxed_in": "r²SCAN", "starting_structure": "a calculated one from the Materials Project"}, "ground_state": {"method": "r²SCAN", "program": "dft", "energy_above_hull_meV_per_atom": 0, "magnetic_order": "antiferromagnetic"}, "notes_on_the_results": {"notes": ["Relaxing moves the nearest atoms: 9 Mn by between 0.19 Å inwards and 0.01 Å outwards.", "A learned potential (PET-OMat) gave DFT its first guess. It also pushed the atoms around this vacancy to look for other minima, and the lowest that it reached in that way led DFT to the same energy as another starting structure."]}, "run_times": {"this_property": ["The learned potential PET-OMat, relaxations of a supercell with a vacancy (71 atoms, 1 defect position): 70 s on 16 vCPUs (Intel Xeon).", "r²SCAN relaxation in a fixed cell, 3 runs (16 k-points, spin-polarised): from 2.0 min (72 atoms, 4 steps) to 4.3 min (71 atoms, 8 steps) on 16 vCPUs (AMD EPYC), summing to 10 min.", "r²SCAN single point (8 atoms, 1,152 k-points, spin-polarised): 78 s on 16 vCPUs (AMD EPYC).", "r²SCAN single point (8 atoms, 144 k-points, spin-polarised): 24 s on 4 vCPUs (AMD EPYC 9R45).", "r²SCAN single point, 2 runs (71 atoms, spin-polarised): 99 s (16 k-points) and 7.6 min (128 k-points) on 16 vCPUs (AMD EPYC).", "Together these used 5.9 vCPU-hours.", "Its runs, timed or not, include those on the perfect crystal, but not any shared ones behind its element's energy."]}}